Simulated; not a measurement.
{"formula": "UTaB4", "space_group": "P6/mmm", "property": "magnetic ground state among collinear orders", "method": {"name": "r²SCAN", "program": "dft", "known_error": "On compounds of Ce, Yb and the actinides in our tests, it told rightly whether a magnet has a net moment or is an antiferromagnet in 29 of 41, and gave moments to 30 of 43 that have no magnetic order. Its competing phases and elements may have used any of our builds. Put on one zero, their energies agreed within 0.13 meV per atom in nine of ten, but about one magnetic run in fifty ended in another state."}, "notes": ["The moments are spins alone, and a site's is that within a sphere whose radius is about 0.4 of its atom's shortest bond.", "The values with spin–orbit coupling rest on a further run, with no atom moved and the spins started along c. All the others leave it out. A small change in an actinide's spin doesn't show that the coupling matters little.", "A partly filled 5f shell has several states in r²SCAN, and a calculation can end in one that is up to 0.1 eV per atom above the lowest, with another gap and another ranking of the magnetic orders. In our tests, r²SCAN's volumes for metals with moments on uranium ran from 4% too small to 7% too large.", "The moments on uranium are the spins alone, without the orbital moment, which opposes the spin and is usually as large or larger. The real moments on uranium, and their order, may be quite different, and in many such metals they vanish.", "DFT can miss strong correlation in the 5f bands of uranium, so the real states at the Fermi level may be quite different.", "r²SCAN can give a metal moments that are too large, or that the real one lacks, and can choose the wrong order."], "caution": "Some of these results are doubtful; see the notes after them.", "values": {"magnetic_order": "antiferromagnetic", "kind_of_order_is_decided_in_this_method": false, "net_moment_μB_per_formula_unit": 0.0, "site_moments_μB": {"U": [0.95, -0.95]}, "with_spin_orbit": {"sizes_of_spin_moments_μB": {"U": 0.84}}, "without_it_on_the_same_k_points": {"sizes_of_spin_moments_μB": {"U": 0.91}}, "list_of_orders": [{"order": "the ground state's order (spins opposed in none of the U–U pairs at 3.08 Å and all at 7.37 Å)", "energy_meV_per_magnetic_atom": -4.7}, {"order": "spins opposed in none of the U–U pairs at 3.08 Å and half at 7.37 Å", "energy_meV_per_magnetic_atom": -2.7}, {"order": "parallel spins", "energy_meV_per_magnetic_atom": 0}, {"order": "spins opposed in 1/3 of the U–U pairs at 3.08 Å and none at 7.37 Å", "energy_meV_per_magnetic_atom": 12.2}]}, "structure": {"cell": {"a": 3.082, "c": 7.37}, "sites": [["U", "1a", 0, 0, 0], ["Ta", "1b", 0, 0, 0.5], ["B", "4h", "1/3", "2/3", 0.2738]], "relaxed_in": "r²SCAN", "starting_structure": "a calculated one, made by putting other elements into a structure from the Materials Project or the Crystallography Open Database and relaxing it with the learned potential PET-OMat"}, "ground_state": {"method": "r²SCAN", "program": "dft", "energy_above_hull_meV_per_atom": 0}, "notes_on_the_results": {"notes": ["By their coarse meshes of k-points, the list's energies can be several meV off.", "The magnetic order is undecided, since the lowest states are too close to rank with confidence. One of them has a net moment of 1.1 μB per formula unit, and the values are for another. Spins are parallel out to 6.16 Å, and opposed in all of the U–U pairs at 7.37 Å and in all at 7.99 Å. The spins form alternating (001) layers, 7.4 Å apart.", "This is the lowest state found from nine collinear starts. The list's distances and energies, per U, are from rougher runs with fewer k-points, on the structure relaxed from parallel spins. With the full k-points, and relaxed only where that promised a gain, this state lies 1.8 meV per U below parallel spins. Relaxing this order promised next to no gain, so its structure is the one to which the parallel start relaxed. The list leaves out further states, from +15.0 up."]}}